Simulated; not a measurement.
{"formula": "Sn(IO3)4", "space_group": "P-1", "property": "point defect", "of": {"defect": "interstitial Sn"}, "method": {"name": "HSE06 supercell at one k-point, with the atoms held where r²SCAN+rVV10 left them after a search in PBEsol, and corrected for its size", "program": "VASP 6.6.1, with our DFT code for the band gap and the permittivities, and pydefect 0.10.1 for the correction"}, "notes": ["Charges from +4 to 0 were calculated, in a supercell of 68 atoms whose images lie 10.3 Å apart. There, at one mean-value k-point, away from Γ, VASP relaxed 19 defect structures with PBEsol, and then, with r²SCAN+rVV10, the best at each charge that the defect held. A relaxation stops, often at its first step in the second functional, once it is predicted to gain under 4 meV more in the first or 8 meV in the second, and that gain is counted. One that runs out of steps may have up to 50 meV left. The size correction (after Kumagai and Oba) uses a static permittivity of 8.3 to 13.5 by axis.", "Only its likeliest places were calculated, so a lower one may have been missed. Only the nearest neighbours are listed, so longer bonds may be left out.", "The remaining notes are on the crystal's structure and ground state.", "The gap in r²SCAN+rVV10 is typically 20 to 30% too narrow, by our tests."], "caution": "Some of these results are doubtful; see the notes after them.", "structure": {"cell": {"a": 5.054, "b": 6.196, "c": 8.338, "alpha": 88.43, "beta": 88.81, "gamma": 89.26}, "sites": [["Sn", "1a", 0, 0, 0], ["I", "2i", 0.0142, 0.2946, 0.6544], ["I", "2i", 0.4969, 0.2293, 0.2598], ["O", "2i", 0.1435, 0.2515, 0.8605], ["O", "2i", 0.1585, 0.563, 0.6209], ["O", "2i", 0.2143, 0.0563, 0.2], ["O", "2i", 0.2672, 0.1377, 0.5533], ["O", "2i", 0.3057, 0.7996, 0.9261], ["O", "2i", 0.3479, 0.4818, 0.2094]], "relaxed_in": "r²SCAN+rVV10", "starting_structure": "a measured one from the Crystallography Open Database"}, "values": {"host_band_gap_eV": 4.21, "stable_charges": [4, 2, 0], "further_charges_may_be_stable": true, "transition_levels": [{"charges": "+4/+2", "above_valence_band_eV": 1.75, "below_conduction_band_eV": 2.45}, {"charges": "+2/0", "above_valence_band_eV": 2.31, "below_conduction_band_eV": 1.9}]}, "ground_state": {"method": "r²SCAN+rVV10", "program": "our DFT code", "energy_above_hull_meV_per_atom": 4, "magnetic_order": "none"}, "notes_on_the_results": {"notes": ["VASP then ran HSE06 on five of the defect's structures and on the perfect cell, with the atoms held. Those are the states that were stable in r²SCAN or might become so, and the hybrid hasn't tested any other charge. The valence-band top is the perfect cell's highest level, moved by r²SCAN's step from its k-point to the true top, and the gap of 4.2 eV is HSE06's by our DFT code. These values leave out spin–orbit coupling, which narrows the ground state's gap by 0.04 eV.", "As the Fermi level rises through the gap, the defect's charge goes from +4 to +2, then 0. (+4/+2) lies 1.75 eV above the valence-band top and 2.45 eV below the conduction-band bottom. It takes more than one electron at once (negative U), and there the charge +3 lies 0.34 eV higher. (+2/0) lies 2.31 eV above the valence-band top and 1.90 eV below the conduction-band bottom. It takes more than one electron at once (negative U), and there the charge +1 lies 1.08 eV higher. No negative state was found to be stable in the gap.", "Counting from the valence-band top, the study from r²SCAN+rVV10's energies, in the same gap, has (+4/+2) at 1.83 eV; (+2/0) at 2.27 eV.", "At a charge of +2, it has 6 O at 2.38 to 2.50 Å. At a charge of 0, it has 4 O at 1.93 to 2.17 Å, and one I atom has moved 1.8 Å away from it. At a charge of +4, it has 6 O at 2.05 to 2.14 Å.", "At a charge of +4 and +2 at least one starting structure didn't settle, or rearranged the whole cell, and is left out. No run was made at a negative charge, since the search stops where PBEsol shows no level of the defect's own for more electrons, so such a state isn't ruled out.", "HSE06 often makes so wide a gap too narrow, by a few tenths of an eV or, in the widest, by over 2 eV, so levels may lie further from one edge or both than is given, and one just inside the true gap may be missed."], "on_the_method": {"known_error": "This sort of defect wasn't checked systematically, but donors' levels deeper than 0.1 eV were 0.3 eV from measured ones on average, and anion vacancies' 0.5 eV."}}, "run_times": {"this_property": ["Our DFT code, r²SCAN single point (17 atoms, 36 k-points): 15 s on 4 vCPUs (AMD EPYC).", "Our DFT code, r²SCAN single point (17 atoms, 144 k-points): 12 s on 16 vCPUs (AMD EPYC).", "Our DFT code, r²SCAN single point with band energies, 3 runs (17 atoms, 36 k-points): from 8 s (bands at 30 k-points) to 17 s (bands at 131 k-points) on 16 vCPUs (AMD EPYC), summing to 35 s.", "Our DFT code, HSE06 single point with band energies (17 atoms, 24 k-points, bands at 5 k-points): 77 s on 16 vCPUs (AMD EPYC).", "Our DFT code, r²SCAN single point with band energies (17 atoms, 72 k-points, bands at 4 k-points): 8 s on 16 vCPUs (AMD EPYC).", "Our DFT code, r²SCAN DFPT Γ-point phonons, permittivity and Born charges with their ground state (17 atoms, 36 k-points, further k-points of its own for the field's response): 36 s on 16 vCPUs (AMD EPYC).", "pydefect, finite-size charge corrections, 22 runs: 2 to 3 s each on 4 vCPUs, summing to 46 s.", "Its runs, timed or not, include those on the perfect crystal, and the semilocal search for the defect's structures."]}}